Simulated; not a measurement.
{"formula": "Li(H2S)(SH)", "space_group": "C2/m", "property": "Bader charges", "method": {"name": "r²SCAN+rVV10, with Bader's analysis of the density", "program": "our DFT code", "known_error": "In our tests on over 100 crystals, our DFT code's and VASP's mean charges of an element differed by 0.01 e in the median, and by about 0.3 e at most, in perchlorates, where our DFT code's match a calculation with all the electrons."}, "notes": ["Sites are numbered by element in the order of the structure's list, and are given only where an element's atoms differ by 0.05 e or more.", "A Bader charge is not an oxidation state: in a salt it's usually smaller, and in an alloy it also counts how the atoms share the space.", "Our own script averages the atoms' charges, and gives any maximum of the density on a bond between two like atoms of a non-metal or metalloid to those atoms.", "The remaining notes are on the crystal's structure and ground state.", "The gap in r²SCAN+rVV10 is typically 20 to 30% too narrow, by our tests."], "structure": {"cell": {"a": 9.443, "b": 10.412, "c": 4.198, "beta": 108.5}, "sites": [["Li", "4g", 0, 0.1409, 0], ["H", "4i", 0.2552, 0, 0.876], ["H", "8j", 0.1127, 0.3522, 0.6086], ["S", "4h", 0, 0.2622, 0.5], ["S", "4i", 0.2158, 0, 0.1572]], "relaxed_in": "r²SCAN+rVV10", "starting_structure": "a calculated one, made by putting other elements into a structure from the Materials Project or the Crystallography Open Database and relaxing it with the learned potential PET-OMat"}, "values": {"mean_charges_e": {"Li": 0.88, "H": 0.08, "S": -0.56}, "charges_of_unlike_sites_e": {"H1": -0.04, "H2": 0.14, "S1": -0.43, "S2": -0.69}, "mean_basin_volumes_Å3": {"Li": 3.7, "H": 6.6, "S": 35.3}}, "ground_state": {"method": "r²SCAN+rVV10", "program": "our DFT code", "energy_above_hull_meV_per_atom": 35, "magnetic_order": "none"}, "notes_on_the_results": {"notes": ["The basins leave out 4% of the cell, where the density is under 0.001 electrons per bohr³."]}, "run_times": {"this_property": ["Our DFT code, r²SCAN+rVV10 single point with Bader charges (12 atoms, 216 k-points): 4 s on 16 vCPUs (Intel Xeon)."]}}